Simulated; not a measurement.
{"formula": "C17H12N2", "space_group": "P-1", "property": "refractive index and optical absorption", "method": {"name": "r²SCAN+rVV10 by independent particles, moved to HSE06's gap, without excitons, local fields, phonons or spin–orbit coupling", "program": "dft", "known_error": "In our tests on three crystals of molecules or rare-gas atoms the refractive index was 6 to 9% too high, partly because their relaxed cells are denser than the measured ones."}, "notes": ["Local fields, which are strong in a molecule or a molecular ion, would lower the index most along its bonds, and can halve the birefringence.", "The onsets rest on HSE06's gap, which is too narrow in such crystals, and leave out excitons, which lower a real edge and so take back much of that error, or reverse it. In our two tests, that gap lay 0.3 and 0.4 eV above the measured edge of absorption.", "Coordinates of k are in the reciprocal axes of the conventional cell.", "The remaining notes are on the crystal's structure and ground state.", "In a crystal of molecules, the gap in r²SCAN+rVV10 was typically 35 to 45% narrower than by G₀W₀ in our tests."], "values": {"refractive_index_at_long_wavelengths": 1.88, "electronic_permittivity": 3.55, "refractive_index_at_589_nm": 1.98, "refractive_index_at_589_nm_by_polarisation": {"at 37° from c": 1.55, "at 33° from b": 1.9, "at 59° from c": 2.4}, "birefringence_at_long_wavelengths": 0.685, "birefringence_at_589_nm": 0.853, "abbe_number": 11, "onset_of_direct_absorption_at_1_per_μm_eV": 3.64, "onset_above_band_gap_eV": 0.09, "onset_of_direct_absorption_at_10_per_μm_eV": 3.76, "direct_absorption_at_589_nm_per_μm": 0, "efficiency_of_an_ideal_solar_cell_0.5_μm_thick_by_direct_absorption_percent": 0.7}, "structure": {"cell": {"a": 6.454, "b": 10.156, "c": 10.58, "alpha": 64.49, "beta": 83.04, "gamma": 75.68}, "sites": [["C", "2i", 0.0401, 0.3269, 0.0132], ["C", "2i", -0.0007, 0.2549, 0.4135], ["C", "2i", 0.0793, 0.1637, 0.0313], ["C", "2i", 0.1828, 0.2015, 0.4974], ["C", "2i", 0.2237, 0.1703, 0.9004], ["C", "2i", 0.2314, 0.0859, 0.1513], ["C", "2i", 0.28, 0.3279, 0.0081], ["C", "2i", 0.2739, 0.9422, 0.2513], ["C", "2i", 0.2428, 0.053, 0.5885], ["C", "2i", 0.2383, 0.4591, 0.3994], ["C", "2i", 0.3056, 0.3051, 0.4873], ["C", "2i", 0.3582, 0.1887, 0.1366], ["C", "2i", 0.3568, 0.2857, 0.8825], ["C", "2i", 0.4511, 0.8951, 0.3393], ["C", "2i", 0.4229, 0.0014, 0.6739], ["C", "2i", 0.4741, 0.852, 0.7768], ["C", "2i", 0.5138, 0.7444, 0.4336], ["H", "2i", 0.0397, 0.5939, 0.0848], ["H", "2i", 0.0459, 0.6554, 0.8983], ["H", "2i", 0.0602, 0.8833, 0.9572], ["H", "2i", 0.1241, 0.2093, 0.8095], ["H", "2i", 0.1831, 0.8613, 0.2611], ["H", "2i", 0.1485, 0.9746, 0.5975], ["H", "2i", 0.322, 0.4292, -0.0013], ["H", "2i", 0.3234, 0.0605, 0.9168], ["H", "2i", 0.3187, 0.3859, 0.785], ["H", "2i", 0.3768, 0.775, 0.7862], ["H", "2i", 0.4207, 0.6662, 0.4408], ["H", "2i", 0.4709, 0.7584, 0.1169], ["N", "2i", 0.1496, 0.6977, 0.6566], ["N", "2i", 0.1822, 0.5855, 0.3298]], "relaxed_in": "r²SCAN+rVV10", "starting_structure": "a measured one from the Crystallography Open Database"}, "ground_state": {"method": "r²SCAN+rVV10", "program": "dft", "energy_above_hull_meV_per_atom": 217, "magnetic_order": "none"}, "notes_on_the_results": {"notes": ["Every transition is moved up by 0.66 eV, which makes the least direct gap 3.64 eV, as in HSE06. The band gap in HSE06 is 3.55 eV, and without phonons nothing is absorbed between the two.", "The transition across r²SCAN+rVV10's least direct gap, at the zone-boundary point k = (0, 0, 0.5), is weak: its Kane energy 2|p|²/m is 0.74 eV, as a mean over polarisations. The first transition at that point whose mean Kane energy is 1 eV or more lies 0.23 eV higher.", "Some polarisation reaches 1 per μm at 3.64 eV, and at 4.27 eV all of them do, a spread of 0.63 eV. The first polarisation lies at 26° from a and the last at 45° from c, 76° apart.", "Up to 11 eV, the mean ε₂, smoothed by 0.1 eV, has peaks of 9.0 at 4.4 eV, 1.0 at 5.6 eV, 1.7 at 7.5 eV and 2.4 at 9.2 eV.", "The remaining notes are on the crystal's structure and ground state.", "Its volume ends 7% smaller and its cell's c ends 7% shorter than in the measured structure from which it began. The calculation leaves out thermal and zero-point expansion."]}, "run_times": {"this_property": ["HSE06 single point with band energies (62 atoms, 18 k-points, bands at 6 k-points): 41 s on 32 vCPUs (AMD EPYC).", "r²SCAN+rVV10 single point with independent-particle optics (62 atoms, 36 k-points, 18-point k-mesh for the optics, 238 bands, k·p interpolation between the k-points): 36 s on 16 vCPUs (AMD EPYC).", "r²SCAN+rVV10 single point with independent-particle optics (62 atoms, 36 k-points, 1 k-point for the optics, 87 empty bands): 34 s on 16 vCPUs (AMD EPYC).", "Together these used 41 vCPU-minutes."]}}